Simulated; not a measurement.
{"formula": "Ca3Al3NbSi2O14", "space_group": "P321", "property": "point defect", "of": {"defect": "Ti on Al's site"}, "method": {"name": "r²SCAN supercell at one k-point, searched from several starting structures in PBEsol, relaxed in VASP, given its energies by single points in our DFT code, corrected for its size, and set against HSE06's band edges", "program": "VASP 6.6.1 for the supercells' structures, with our DFT code for their energies, our DFT code for the band edges and the permittivity, and pydefect 0.10.1 for the correction", "known_error": "Twenty-nine levels of Ti to Cu, nearly all in tetrahedral semiconductors, were 0.2 eV from measured ones on average, but both in gaps of over 3.5 eV were 0.8 too high; formation energies were 0.5 eV off for Schottky and Frenkel pairs, nearly all in halides, and a like calculation of neutral oxygen vacancies was 0.8 eV off. All those tests but the oxygen vacancies' had VASP's energies for the supercells, and not our DFT code's. The cells weren't relaxed again in our DFT code, which would usually change the energies only slightly. A capture's relaxation and emission peak are more sensitive to that."}, "notes": ["Charges from +1 to −1 were calculated, in a supercell of 69 atoms whose images lie 9.4 Å apart. There, at one mean-value k-point, away from Γ, VASP relaxed twelve defect structures with PBEsol, and then, with r²SCAN, the best at each charge that the defect held. A relaxation stops, often at its first step in the second functional, once it is predicted to gain under 4 meV more in the first or 8 meV in the second, and that gain is counted. One that runs out of steps may have up to 50 meV left. The size correction (after Kumagai and Oba) uses a static permittivity of 14.0 to 17.0 by axis.", "The remaining notes are on the crystal's structure and ground state.", "In a wide-gap oxide of Ti, V, Nb, Ta, Mo or W, the gap in r²SCAN is typically 0 to 15% below the measured edge of absorption, by our tests."], "caution": "Some of these results are doubtful; see the notes after them.", "values": {"host_band_gap_eV": 5.59, "stable_charges": [1, 0, -1], "transition_levels": [{"charges": "+1/0", "above_valence_band_eV": 4.55, "below_conduction_band_eV": 1.04}, {"charges": "0/-1", "above_valence_band_eV": 4.97, "below_conduction_band_eV": 0.62}], "formation_energy_with_fermi_level_at_valence_band_top_eV": {"+1": -3.67, "0": 0.89, "-1": 5.86}, "formation_energy_with_fermi_level_in_mid_gap_eV": -0.87, "growth_for_these_energies": {"favours_the_defect": "most", "chemical_potentials_from_elements_at_0_K_eV": {"Ti": -2.53, "Al": -2.53}, "in_equilibrium_with": ["the phases into which the crystal would decompose, in its place", "solid Al₂O₃ from the Materials Project", "solid Ca₂Nb₂O₇ from the Materials Project", "solid CaNb₂O₆ from the Materials Project", "solid CaNb₂O₄ from the Materials Project", "solid CaTiO₃ from the Materials Project"]}, "unpaired_electrons": {"+1": 0, "0": 1, "-1": null}, "capture_of_a_carrier": {"charge_before": 0, "captures": "hole", "zero_phonon_line_eV": 4.55, "relaxation_energy_eV": 1.12, "mean_phonon_energy_meV": 75, "huang_rhys_factor": 14.9, "classical_barrier_to_nonradiative_capture_eV": 2.64, "emission_peak_if_radiative_eV": 3.43, "emission_width_at_300_K_eV": 0.72}}, "structure": {"cell": {"a": 8.011, "c": 4.911}, "sites": [["Ca", "3e", 0.4232, 0, 0], ["Al", "3f", 0.7435, 0, 0.5], ["Nb", "1a", 0, 0, 0], ["Si", "2d", "1/3", "2/3", 0.4558], ["O", "2d", "1/3", "2/3", 0.7812], ["O", "6g", 0.0905, 0.2269, 0.7579], ["O", "6g", 0.155, 0.6835, 0.3197]], "relaxed_in": "r²SCAN", "starting_structure": "a calculated one from the Materials Cloud three-dimensional crystals database, as copied in the data set Massive Atomic Diversity"}, "ground_state": {"method": "r²SCAN", "program": "our DFT code", "energy_above_hull_meV_per_atom": 17, "magnetic_order": "none"}, "notes_on_the_results": {"notes": ["Aligned by the mean electrostatic potential, HSE06's valence-band top lies 0.77 eV below r²SCAN's, and its conduction-band bottom 0.39 eV above r²SCAN's, whose gap is 4.43 eV with the supercell's settings. Unless it is said below, a deep level stays put while those edges move, so its depth changes by that edge's shift.", "The formation energies and levels are from single points in our DFT code with r²SCAN, at the same k-point, on the structures that VASP relaxed: the perfect cell's and the defect's at charges of +1, 0 and −1. The elements' energies are our DFT code's too, as the chemical potentials are. The structures, the spins, the orbitals that decide which states count and the relaxation that follows a capture are VASP's. So are r²SCAN's own gap and band edges above, and the energy by which the perfect crystal traps a carrier, which therefore compares only roughly with the energies here.", "At a charge of +1, it has 4 O at 1.84 to 1.89 Å, where Al had 4 O at 1.77 Å. At a charge of 0, with one unpaired electron and 86% of the atoms' spin on one Ti and one Nb, it has 5 O at 1.91 to 2.20 Å, where Al had 4 O at 1.77 Å, and lies 0.3 Å off the site. At a charge of −1, with two unpaired electrons and 90% of the atoms' spin on one Ti and one Nb, it has 5 O at 1.90 to 2.23 Å, where Al had 4 O at 1.77 Å, and lies 0.4 Å off the site.", "These energies put the crystal 17 meV per atom above its competing phases of other formulas, which is within the functional's error, so it is taken as level with them, which narrows the chemical potentials' range or fixes them.", "At a charge of 0 the defect can capture a hole from the valence-band top, which frees 4.55 eV. The atoms then move, by 2.5 amu^½ Å in mass-weighted distance, and give 1.12 eV to phonons, so the emission peaks at 3.43 eV. Of that relaxation, 0.48 eV is the correction for the cell's size, mostly for the ions' polarisation beyond it. The motion and its forces are only those within the cell. By the forces that set off that motion, the phonons' mean energy is 75 meV, and so the Huang–Rhys factor is 15. That makes the band 0.68 eV wide at half its height in the cold, and 0.72 eV at 300 K. The two states' parabolas cross 2.6 eV up, which is the classical barrier to capture without light. Any error in HSE06's gap passes into these energies. Stiff modes rule the phonons' mean energy, so the Huang–Rhys factor is a lower bound. This isn't the light of a transition within Ti's own d or f shells, which wasn't calculated. The hole is taken from its band's edge, though by this method it first traps itself in this crystal, by 1.19 eV, which would lower the zero-phonon line by as much. In our tests in GaN, this method's emission peaks were 0.15 to 0.9 eV too low.", "Where Ti has a partly filled d or f shell, its levels are less sure, since r²SCAN misplaces such a shell. The spin isn't settled, since with no unpaired electrons the charge of −1 lies only about 0.08 eV higher than with two.", "O₂ is taken as no richer than at 1000 K and 1 bar, and all else is at 0 K. With the Fermi level less than 3.67 eV above the valence-band top its energy is below zero, so it would form until it had pushed the Fermi level back.", "By this method, the last electron at a charge of −1 is bound hardly more deeply, if at all, than one that traps itself in the perfect crystal, which gains 0.92 eV with its self-interaction avoided. So it may belong or pass to the host, and that charge may not be stable. Each charge's spin was chosen at a k-point that splits degenerate levels, and in PBEsol unless another came close there, so a higher one may be the true one. Only the nearest neighbours are listed, so longer bonds may be left out. In such a compound of Nb, HSE06's gap may be too wide as well as too narrow, and the levels' depths err with it. The edges' error also passes into the formation energies of charged states, and of those with a shallow or localised carrier."]}, "run_times": {"this_property": ["Our DFT code, r²SCAN single point (23 atoms, 36 k-points): 12 s on 4 vCPUs (AMD EPYC).", "Our DFT code, HSE06 single point with band energies (23 atoms, 36 k-points, bands at 5 k-points): 79 s on 16 vCPUs (AMD EPYC).", "Our DFT code, r²SCAN single point with band energies (23 atoms, 72 k-points, bands at 4 k-points): 16 s on 4 vCPUs (AMD EPYC).", "Our DFT code, r²SCAN DFPT Γ-point phonons, permittivity and Born charges with their ground state (23 atoms, 36 k-points, further k-points of its own for the field's response): 42 s on 16 vCPUs (AMD EPYC).", "pydefect, finite-size charge corrections, 14 runs: 2 to 3 s each on 4 vCPUs (AMD EPYC), summing to 35 s.", "Our DFT code, r²SCAN single point, 4 runs (69 atoms, 1 k-point): from 10 s to 75 s (spin-polarised) on 4 vCPUs (Intel Xeon), summing to 3.2 min.", "Its runs, timed or not, include those on the perfect crystal, and any on an element, but not those behind its hull of competing phases."]}}